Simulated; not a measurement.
{"title": "The residual resistivity of Cu (fcc) with Mg on sites of Cu, 5.8 for each 100 of all its sites", "composition, at.%": {"Cu": 94.2, "Mg": 5.8}, "the perfect crystal": "Cu (fcc), Fm-3m (225)", "series": ["The residual resistivity of Cu (fcc) with Mg on sites of Cu", "The residual resistivity of Cu (fcc) with defects, about 6 for each 100 of all the crystal's sites", "The residual resistivity of metals with Mg on sites of the host, about 6 for each 100 of all the crystal's sites"], "method": "The Kubo–Greenwood formula, summed by our own script on the levels and velocities of plane-wave PAW DFT in VASP 6.6.1, in r²SCAN, PBEsol and LDA, all on structures that PBEsol relaxed at 400 eV on 2×2×2 k-points. Each method has one self-consistent run on each cell, on 8 other inequivalent k-points, at 400 eV, with a Gaussian smearing of 0.1 eV and the PBE PAW datasets Mg and Cu. The runs have no spin, and no moments were tried. A periodic cell conducts perfectly by itself, so each one's conductivity, as a mean over directions, was summed with an added scattering rate η of 0.1 to 0.5 eV (a Lorentzian's half width), and fitted to 1/(ρ + aη) + cη. The result is the cells' mean ρ, and the extrapolation is our own. The atoms are at rest, so it leaves out phonons, as well as grain boundaries, surfaces, spin–orbit coupling and localisation beyond the cell.", "structures found by": "Three supercells of different shapes each had 208 Cu sites. In each, 12 random Cu atoms were replaced by Mg. Each cell was shaken and relaxed on the learned potential PET-MAD, and PBEsol then relaxed its atoms and its cell. The disorder is frozen in, and wasn't annealed. We didn't calculate whether the crystal would hold so much, or would hold it in this form, so a real film may instead have other defects, clusters or a second phase.", "our tests": "We compared about 680 of our results with about 3 defects for each 100 sites, in PBEsol, with the dilute limit by another method and program, which they needn't match exactly. In hosts with ample carriers, about 530 defects with no spin gave a median of 0.99 times that limit, with four fifths between 0.78 and 1.22 times, and all between 0.3 and 2.5. Another 70 weak scatterers, whose limit is under 5 µΩ·cm, gave 0.8 to 2.3 times, and 34 that were run with spin 0.2 to 1.9. In semimetals and other hosts with few carriers, 46 gave 0.1 to 3.3 times. That leaves out the cases that we call unresolved and ten whose guests lay in another place, and no larger amount was compared. The functionals share these errors, so their spread is no bound on them.", "lab check": "This method narrowly passed its lab check on crystals. r²SCAN (or PBEsol, for three with moments) was off by a factor of 1.32 on average, where our limit for passing is 1.35, against the measured residual resistivities of 21 crystals with 2 to 26% of vacancies or solutes. It gave 0.6 to 1.3 times the measured value, but 3.5 times for one nitride whose perfect crystal is unstable. It put in the right order all ten pairs that differ only in amount, and whose measured values differ by over 20%. None had interstitials or exchanged atoms, and none was of NiAl, TiN, Ru, Mo, Rh or Ir.", "results": {"r²SCAN": {"the residual resistivity, in µΩ·cm": 3.4, "the same from each cell alone, µΩ·cm": [3.5, 3.6, 3.2], "the same from η of 0.2 to 0.6 eV, µΩ·cm": 3.6, "the same for the perfect crystal, which should give zero, µΩ·cm": 0.0, "states at the Fermi level, per eV and atom": 0.28, "the perfect crystal's states there": 0.29}, "PBEsol": {"the residual resistivity, in µΩ·cm": 3.4, "the same from each cell alone, µΩ·cm": [3.5, 3.5, 3.2], "the same from η of 0.2 to 0.6 eV, µΩ·cm": 3.6, "the same for the perfect crystal, which should give zero, µΩ·cm": 0.0, "states at the Fermi level, per eV and atom": 0.29, "the perfect crystal's states there": 0.31}, "LDA": {"the residual resistivity, in µΩ·cm": 3.3, "the same from each cell alone, µΩ·cm": [3.4, 3.4, 3.2], "the same from η of 0.2 to 0.6 eV, µΩ·cm": 3.5, "the same for the perfect crystal, which should give zero, µΩ·cm": 0.0, "states at the Fermi level, per eV and atom": 0.29, "the perfect crystal's states there": 0.31}}, "the methods' range, as % of their mean": 3, "the resistivity over the number of defects for each 100 of all the sites, µΩ·cm": {"r²SCAN": 0.59, "PBEsol": 0.59, "LDA": 0.57}, "each element's rough share of the states at the Fermi level within the atoms' spheres, in r²SCAN, %": {"Cu": 98, "Mg": 2}, "the relaxed cells, in PBEsol": {"density, g/cm³": 8.75, "the perfect crystal's density, g/cm³": 9.37, "swelling over the perfect crystal with as many sites, % by volume (unsure by 0.5 points or more)": 3.3, "the largest principal strain of any cell against the perfect crystal, at equal volumes, % (unsure by up to 2 points)": 0.5, "rms move of the atoms from their sites, Å": 0.06, "shortest and typical distance from an atom of the first element to the nearest of the second, Å": {"Mg–Mg": [2.73, 3.27], "Mg–Cu": [2.49, 2.55], "Cu–Cu": [2.43, 2.49]}}, "the first cell": {"vectors, Å": [[3.599, -8.972, 8.995], [3.59, -7.178, -10.792], [12.607, 5.395, 0.007]], "atoms, Å": [["Mg", 16.25, -10.75, -1.78], ["Mg", 8.97, -7.14, -5.4], ["Mg", 10.72, -10.71, -0.14], ["Mg", 14.44, -7.13, 0.02], ["Mg", 12.69, -10.71, 1.89], ["Mg", 7.11, -3.7, -7.13], ["Mg", 5.4, -9.01, -3.6], ["Mg", 14.38, 0.02, -3.55], ["Mg", 14.39, -0.01, 0.01], ["Mg", 7.22, -1.78, -1.79], ["Mg", 7.13, -3.58, 3.52], ["Mg", 9.05, -3.61, 5.48], ["Cu", 16.19, -3.59, -8.97], ["Cu", 16.19, -5.38, -7.21], ["Cu", 16.21, -7.15, -5.43], ["Cu", 14.46, -10.78, -3.59], ["Cu", 16.22, -8.91, -3.64], ["Cu", 18.01, -7.15, -3.63], ["Cu", 14.41, -12.61, -1.81], ["Cu", 18.04, -8.92, -1.8], ["Cu", 10.83, -5.39, -8.99], ["Cu", 12.6, -3.63, -8.96], ["Cu", 14.44, -1.81, -8.93], ["Cu", 8.94, -8.93, -7.27], ["Cu", 10.84, -7.21, -7.23], ["Cu", 12.62, -5.42, -7.18], ["Cu", 14.38, -3.62, -7.2], ["Cu", 8.98, -10.76, -5.36], ["Cu", 10.79, -8.95, -5.34], ["Cu", 12.59, -7.19, -5.38], ["Cu", 14.4, -5.4, -5.4], ["Cu", 16.16, -3.61, -5.43], ["Cu", 8.97, -12.6, -3.6], ["Cu", 10.74, -10.78, -3.53], ["Cu", 12.6, -8.91, -3.55], ["Cu", 14.4, -7.16, -3.58], ["Cu", 16.18, -5.42, -3.61], ["Cu", 8.93, -14.38, -1.81], ["Cu", 10.76, -12.63, -1.84], ["Cu", 12.66, -10.77, -1.87], ["Cu", 14.4, -8.94, -1.84], ["Cu", 16.26, -7.18, -1.82], ["Cu", 14.4, -10.73, -0.01], ["Cu", 16.28, -8.95, 0.06], ["Cu", 18.02, -7.16, 0.04], ["Cu", 5.33, -7.18, -9.01], ["Cu", 7.16, -5.4, -9.06], ["Cu", 9.04, -3.61, -9.06], ["Cu", 5.38, -8.96, -7.18], ["Cu", 7.13, -7.11, -7.25], ["Cu", 9.05, -5.36, -7.25], ["Cu", 10.84, -3.63, -7.19], ["Cu", 12.6, -1.8, -7.21], ["Cu", 14.42, 0.02, -7.14], ["Cu", 5.39, -10.82, -5.48], ["Cu", 7.19, -9.0, -5.46], ["Cu", 10.86, -5.36, -5.4], ["Cu", 12.63, -3.6, -5.4], ["Cu", 14.39, -1.82, -5.42], ["Cu", 7.19, -10.82, -3.63], ["Cu", 8.94, -8.98, -3.57], ["Cu", 10.81, -7.11, -3.58], ["Cu", 12.62, -5.36, -3.6], ["Cu", 14.43, -3.59, -3.62], ["Cu", 7.17, -12.57, -1.82], ["Cu", 8.89, -10.78, -1.85], ["Cu", 10.77, -8.89, -1.88], ["Cu", 12.59, -7.11, -1.81], ["Cu", 14.41, -5.33, -1.82], ["Cu", 16.19, -3.61, -1.75], ["Cu", 7.14, -14.37, 0.0], ["Cu", 8.9, -12.61, -0.05], ["Cu", 12.6, -8.93, -0.06], ["Cu", 16.26, -5.33, 0.03], ["Cu", 14.48, -8.93, 1.85], ["Cu", 16.28, -7.11, 1.87], ["Cu", 3.57, -7.22, -7.17], ["Cu", 5.29, -5.43, -7.22], ["Cu", 5.39, -7.17, -5.41], ["Cu", 7.11, -5.41, -5.32], ["Cu", 9.04, -3.67, -5.33], ["Cu", 10.91, -1.82, -5.33], ["Cu", 12.61, 0.02, -5.41], ["Cu", 7.17, -7.14, -3.51], ["Cu", 8.99, -5.35, -3.52], ["Cu", 10.82, -3.62, -3.57], ["Cu", 12.6, -1.85, -3.56], ["Cu", 5.41, -10.81, -1.76], ["Cu", 7.21, -8.97, -1.76], ["Cu", 8.98, -7.15, -1.8], ["Cu", 10.81, -5.38, -1.77], ["Cu", 12.59, -3.61, -1.78], ["Cu", 14.4, -1.89, -1.77], ["Cu", 7.22, -10.76, 0.02], ["Cu", 8.95, -8.9, 0.0], ["Cu", 10.81, -7.19, 0.0], ["Cu", 12.57, -5.35, 0.03], ["Cu", 14.39, -3.62, 0.04], ["Cu", 7.21, -12.54, 1.81], ["Cu", 8.95, -10.71, 1.84], ["Cu", 10.76, -8.94, 1.84], ["Cu", 12.58, -7.19, 1.84], ["Cu", 14.41, -5.33, 1.87], ["Cu", 16.22, -3.59, 1.82], ["Cu", 12.63, -8.91, 3.66], ["Cu", 14.43, -7.14, 3.59], ["Cu", 16.22, -5.34, 3.61], ["Cu", 3.61, -5.39, -5.4], ["Cu", 5.3, -3.57, -5.32], ["Cu", 7.15, -1.75, -5.32], ["Cu", 3.58, -7.2, -3.59], ["Cu", 5.35, -5.39, -3.57], ["Cu", 7.17, -3.61, -3.63], ["Cu", 9.05, -1.8, -3.66], ["Cu", 10.85, 0.01, -3.61], ["Cu", 12.57, 1.86, -3.6], ["Cu", 5.38, -7.15, -1.75], ["Cu", 7.17, -5.33, -1.77], ["Cu", 9.03, -3.6, -1.77], ["Cu", 10.78, -1.81, -1.8], ["Cu", 12.52, -0.01, -1.78], ["Cu", 5.44, -8.97, -0.01], ["Cu", 7.18, -7.15, -0.02], ["Cu", 9.0, -5.39, 0.01], ["Cu", 10.79, -3.6, 0.01], ["Cu", 12.56, -1.85, 0.01], ["Cu", 5.43, -10.72, 1.8], ["Cu", 7.19, -8.93, 1.8], ["Cu", 8.99, -7.17, 1.79], ["Cu", 10.8, -5.4, 1.8], ["Cu", 12.59, -3.6, 1.82], ["Cu", 14.39, -1.85, 1.83], ["Cu", 7.17, -10.72, 3.61], ["Cu", 8.98, -8.92, 3.62], ["Cu", 10.8, -7.16, 3.61], ["Cu", 12.6, -5.39, 3.61], ["Cu", 14.39, -3.58, 3.64], ["Cu", 12.66, -7.17, 5.4], ["Cu", 14.4, -5.35, 5.39], ["Cu", 16.21, -3.57, 5.38], ["Cu", 5.43, -12.5, 3.6], ["Cu", 3.6, -3.53, -3.55], ["Cu", 5.35, -1.74, -3.6], ["Cu", 7.21, 0.07, -3.61], ["Cu", 3.64, -5.39, -1.77], ["Cu", 5.36, -3.59, -1.77], ["Cu", 9.08, 0.04, -1.81], ["Cu", 10.84, 1.82, -1.8], ["Cu", 12.59, 3.63, -1.8], ["Cu", 3.62, -7.24, 0.02], ["Cu", 5.36, -5.37, 0.03], ["Cu", 7.2, -3.61, 0.07], ["Cu", 9.06, -1.78, 0.04], ["Cu", 10.83, 0.01, 0.02], ["Cu", 12.59, 1.83, 0.02], ["Cu", 5.39, -7.19, 1.79], ["Cu", 7.18, -5.44, 1.77], ["Cu", 9.05, -3.6, 1.79], ["Cu", 10.83, -1.8, 1.82], ["Cu", 12.57, 0.0, 1.84], ["Cu", 5.4, -8.95, 3.59], ["Cu", 7.19, -7.15, 3.61], ["Cu", 9.02, -5.43, 3.57], ["Cu", 10.82, -3.6, 3.58], ["Cu", 12.6, -1.8, 3.61], ["Cu", 14.41, -0.01, 3.55], ["Cu", 5.4, -10.74, 5.39], ["Cu", 7.18, -8.94, 5.4], ["Cu", 8.99, -7.15, 5.41], ["Cu", 10.85, -5.44, 5.41], ["Cu", 12.59, -3.58, 5.4], ["Cu", 14.41, -1.77, 5.38], ["Cu", 10.83, -7.2, 7.2], ["Cu", 12.64, -5.41, 7.17], ["Cu", 14.43, -3.57, 7.14], ["Cu", 1.77, -3.49, -1.79], ["Cu", 3.6, -1.75, -1.79], ["Cu", 5.37, 0.05, -1.8], ["Cu", 3.58, -3.53, -0.02], ["Cu", 5.37, -1.74, 0.03], ["Cu", 7.23, 0.07, 0.02], ["Cu", 9.05, 1.82, 0.0], ["Cu", 10.84, 3.57, 0.01], ["Cu", 3.61, -5.4, 1.82], ["Cu", 5.32, -3.58, 1.73], ["Cu", 7.21, -1.73, 1.72], ["Cu", 9.05, 0.02, 1.78], ["Cu", 10.82, 1.8, 1.81], ["Cu", 3.58, -7.21, 3.59], ["Cu", 5.36, -5.44, 3.6], ["Cu", 9.05, -1.75, 3.57], ["Cu", 10.81, 0.01, 3.61], ["Cu", 5.37, -7.2, 5.4], ["Cu", 7.16, -5.44, 5.44], ["Cu", 10.84, -1.74, 5.41], ["Cu", 5.37, -8.98, 7.2], ["Cu", 7.16, -7.21, 7.2], ["Cu", 9.01, -5.46, 7.25], ["Cu", 1.77, -1.78, 0.02], ["Cu", 3.56, -0.01, 0.0], ["Cu", 5.4, 1.75, 0.01], ["Cu", 1.8, -3.55, 1.83], ["Cu", 3.55, -1.76, 1.8], ["Cu", 5.39, 0.03, 1.8], ["Cu", 3.62, -3.6, 3.58], ["Cu", 3.6, -5.4, 5.36], ["Cu", 3.58, -7.18, 7.17], ["Cu", 19.75, -10.76, -1.8]]}, "run_times": ["relaxations with the learned potential PET-MAD, and not DFT, 4 runs (208 atoms): 31 to 42 s each on 4 vCPUs (AMD EPYC).", "PBEsol relaxation, in VASP, 5 runs (208 atoms): 485 to 2,256 s each on 32 vCPUs (AMD EPYC, Intel Xeon).", "r²SCAN single point with optical matrix elements, in VASP, 6 runs (208 atoms): 2,275 to 4,814 s each on 32 vCPUs (AMD EPYC, Intel Xeon).", "PBEsol single point with optical matrix elements, in VASP, 6 runs (208 atoms): 2,152 to 4,177 s each on 32 vCPUs (AMD EPYC, Intel Xeon).", "LDA single point with optical matrix elements, in VASP, 6 runs (208 atoms): 2,284 to 4,228 s each on 32 vCPUs (AMD EPYC, Intel Xeon)."]}